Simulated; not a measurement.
{"formula": "Mg4PtSn3", "space_group": "P4/mmm", "property": "orbital make-up of the electronic states", "method": {"name": "r²SCAN, with Löwdin's projections of the states", "program": "our DFT code", "known_error": "In our tests on 61 crystals, our DFT code and VASP agreed within 0.05 eV on a centre and 1 point on a share nine times in ten, but another choice of orbitals often changes a share by 10 to 60% of itself, and typically moves a centre by 0.1 eV, or by 0.3 for an early metal's d and 0.7 for a metal's p."}, "notes": ["Our DFT code projects the states on free atoms' orbitals, made orthogonal by Löwdin's method, and our own script averages over energy, so counts and shares are approximate.", "A shell's centre is the mean energy of the middle 80% of its filled states, over all its element's atoms, and its marks are the means around their 10% and 90% points. Its count includes its share of the bonds, so a formally empty shell has one too.", "Energies are from the Fermi level, and states are counted down to −12 eV, or −17 for Sn 5s and Sn 5p. A shell may have gaps between its marks, so its centre is a mean and needn't be a level. Weight in a distant band can pull a mark far out, and the centre too.", "Densities of states are of both spins, and are converged to about 5%, except beside narrow peaks and in dips. Those at the Fermi level are averaged over about 0.1 eV, so beside a steep edge they take in its tail.", "These states are calculated without spin–orbit coupling, which would split Pt 5d and Sn 5p.", "The remaining notes are on the crystal's structure and ground state.", "r²SCAN puts grey tin, the reference for Sn, about 0.1 eV per atom too far below white tin, the metal (against the real difference in Mehl et al., arXiv:2010.07168). So a metal's formation energy can be about 0.1 eV too high for each Sn atom, as our fit to measured intermetallics also finds, with a wide scatter. That changes its energy above the hull only where elemental Sn is a competing phase."], "caution": "Some of these results are doubtful; see the notes after them.", "structure": {"cell": {"a": 3.205, "c": 16.626}, "sites": [["Mg", "2g", 0, 0, 0.0922], ["Mg", "2g", 0, 0, 0.3654], ["Pt", "1c", 0.5, 0.5, 0], ["Sn", "1d", 0.5, 0.5, 0.5], ["Sn", "2h", 0.5, 0.5, 0.2328]], "relaxed_in": "r²SCAN", "starting_structure": "a calculated one from the Alexandria database"}, "values": {"filled_shells": {"Pt 5d": {"electrons_per_atom": 9.4, "centre_eV": -3.37, "lower_mark_eV": -4.7, "upper_mark_eV": -2.1}, "Sn 5s": {"electrons_per_atom": 1.7, "centre_eV": -7.22, "lower_mark_eV": -10.0, "upper_mark_eV": -2.1}, "Sn 5p": {"electrons_per_atom": 3.3, "centre_eV": -3.17, "lower_mark_eV": -7.2, "upper_mark_eV": -0.7}}, "states_at_the_fermi_level_per_eV_per_atom": 0.38, "mean_states_per_eV_per_atom_in_ranges_from_the_fermi_level": {"−1.5 to 0 eV": 0.35, "−0.3 to 0 eV": 0.36, "0 to 0.3 eV": 0.36, "0 to 1.5 eV": 0.37}, "shares_at_the_fermi_level_percent": {"Sn 5p": 42, "Pt 5d": 9, "Sn 5s": 8, "the rest": 40}, "states_at_the_fermi_level_per_eV_per_atom_of_its_element": {"Pt 5d": 0.28, "Sn 5s": 0.085, "Sn 5p": 0.43}}, "ground_state": {"method": "r²SCAN", "program": "our DFT code", "energy_above_hull_meV_per_atom": 137, "magnetic_order": "none"}, "notes_on_the_results": {"notes": ["Within 1.5 eV of the Fermi level the density of states, per eV and atom and averaged over about 0.1 eV, is highest (0.40) at +0.80 eV. Within 1.5 eV of the Fermi level it is lowest (0.32) at −1.40 eV.", "The rest of the states lies in shells that aren't named, such as most elements' outer s, or in no orbital, as between the atoms. At the Fermi level it is so large that the named shells are a poor description. Most metals' empty p shells aren't projected on, so their neighbours' counts and shares take in part of that weight."]}, "run_times": {"this_property": ["Our DFT code, r²SCAN single point with density of states (8 atoms, 363 k-points, 1,600-point k-mesh for the density of states): 12 s on 16 vCPUs (AMD EPYC)."]}}